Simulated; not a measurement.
{"formula": "PdPtSb4", "space_group": "P2_1/c", "property": "optical response and colour of a metal", "method": {"name": "r²SCAN", "program": "dft", "known_error": "In our tests on 21 metals, its reflectance near 633 nm missed the measured one by 4 percentage points in the median, but by 19 to 28 in copper, TiN and AuAl₂, and in an earlier test by 38 in VN."}, "notes": ["The spectrum is that of independent particles, without local fields or spin–orbit coupling. The free electrons' damping isn't calculated, but taken as 0.1 eV. The transitions between bands are smeared by 0.1 eV, and their lifetimes, which would smooth peaks and dips, are left out.", "A reflectance is a flat surface's at normal incidence, and the colour is that of its mirror reflection in daylight. They and ε are means over polarisations. The film is free-standing and has that mean ε, and the sunlight is AM1.5G. The sphere is far smaller than the wavelength, and a value for a range is a mean over photon energy.", "The lowest plasmon is taken as the first energy at which ε₁ rises through zero with an ε₂ under 2, or under 5 if that zero is sharp. The strongest peak of energy loss can lie far higher. Over 8 eV ε₁ often grazes zero, so the plasmon can be many eV wide, and another zero could have counted. Its energy hasn't been tested against measurement."], "structure": {"cell": {"a": 6.514, "b": 6.516, "c": 6.513, "beta": 90.2}, "sites": [["Pd", "2a", 0, 0, 0], ["Pt", "2d", 0.5, 0, 0.5], ["Sb", "4e", 0.1256, 0.1264, 0.3759], ["Sb", "4e", 0.3751, 0.6245, 0.3742]], "relaxed_in": "r²SCAN", "starting_structure": "a calculated one from the Alexandria database"}, "values": {"unscreened_plasma_energy_of_free_electrons_eV": 2.19, "least_unscreened_plasma_energy_over_polarisations_eV": 2.11, "polarisation_of_plasmon_and_onset": "none, as they are those of the mean ε", "lowest_plasmon_eV": 16.69, "interband_onset_eV": null, "reflectance_percent": {"450 nm": 60, "550 nm": 60, "633 nm": 60, "650 nm": 59}, "permittivity_at_633_nm": {"ε1": 12, "ε2": 37}, "interband_ε2": {"0.5 eV": 13, "0.75 eV": 28, "1 eV": 23, "1.25 eV": 27, "1.5 eV": 36, "2 eV": 38, "3 eV": 24, "5 eV": 7.1}, "colour_CIELAB": {"L*": 82, "a*": 0, "b*": 0, "C*": 0}, "sunlight_absorbed_by_an_opaque_piece_percent": 42, "daylight_through_a_10_nm_film_percent": 12, "width_of_hyperbolic_range_eV": 0.0, "absorption_of_a_small_sphere_in_water_um2_per_um3": {"400 to 700 nm": 8.7, "700 to 1350 nm": 2.5}, "mean_interband_ε2_from_800_to_2500_nm": 26}, "ground_state": {"method": "r²SCAN", "program": "dft", "energy_above_hull_meV_per_atom": 3, "magnetic_order": "none"}, "notes_on_the_results": {"notes": ["The free electrons' plasma energy is 2.19 eV (2.2 at 22° from c, 2.2 along b and 2.1 at 22° from a). The mean ε₁ first rises through zero at 0.34 eV, but with an ε₂ of 24 that is too damped to count as a plasmon. The lowest zero that is sharp, or has little loss, is the plasmon at 16.69 eV.", "Up to 8 eV, the mean ε₂ of the transitions between bands has local peaks of 29 at 0.8 eV and 37 at 2.0 eV. It is already over 1 at 0.3 eV, the lowest energy that is looked at, so no onset is given. A clear window, in which it stays under 1 just above the plasmon, is looked for only where the plasmon lies under 5 eV.", "At 633 nm, depending on the polarisation, the reflectance runs from 59 to 61%, a contrast of 3 points by the unrounded values.", "The absorption of a small sphere of it in water has no strong, clear peak between 0.5 and 5 eV, but rises to 75 μm² per μm³ by 5 eV. The sphere's plasmon needs ε₁ near −3.5 and a small ε₂.", "From 2.39 eV to 2.50 eV, ε₁ is negative for one polarisation and positive for another. But to count as hyperbolic it has to be larger in size than ε₂ in both, and no such range is 0.05 eV wide. Within that stretch it comes nearest at 2.44 eV, where ε is −1.3 + 31i at 37° from c and 1.1 + 30i at 37° from a."]}, "run_times": {"this_property": ["r²SCAN single point with independent-particle optics (12 atoms, 240 k-points, 120-point k-mesh for the optics, 197 bands, k·p interpolation between the k-points): 72 s on 16 vCPUs (AMD EPYC)."]}}